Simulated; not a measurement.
{"formula": "Sc2Rh4GaSn", "space_group": "R-3m", "property": "relaxed structure and formation energy", "method": {"name": "r²SCAN", "program": "dft", "known_error": "On alloys and other crystals with few anions or none in our tests, it missed measured formation enthalpies by 0.05 eV per atom and volumes by 1.5% on average. Its competing phases and elements may have used any of our builds. Put on one zero, their energies agreed within 0.13 meV per atom in nine of ten, but about one magnetic run in fifty ended in another state."}, "notes": ["A learned potential took the relaxation's first steps, and DFT finished it. No distortion of lower symmetry was looked for, except any that an order of spins or orbitals brings, so the crystal may be unstable against one.", "The values with spin–orbit coupling rest on a further run, with no atom moved and the spins started along c. All the others leave it out.", "The hull is built from a list of measured and predicted phases of these elements, in the same method. Most of those were relaxed by a learned potential and then loosely by DFT, which in a few left the potential's cell as it was.", "In our tests the cohesive energies of 22 transition metals missed by 0.4 eV per atom on average, and a compound carries its elements' errors in proportion.", "The states at the Fermi level are averaged over about 0.1 eV.", "A label such as Rh1 counts that element's sites, in the structure's order.", "Our list of phases has no other structure of this formula, so none was compared.", "r²SCAN puts grey tin, the reference for Sn, about 0.1 eV per atom too far below white tin, the metal (against the real difference in Mehl et al., arXiv:2010.07168). So a metal's formation energy can be about 0.1 eV too high for each Sn atom, as our fit to measured intermetallics also finds, with a wide scatter. That changes its energy above the hull only where elemental Sn is a competing phase."], "caution": "Some of these results are doubtful; see the notes after them.", "values": {"formation_energy_eV_per_atom": -0.964, "energy_above_hull_meV_per_atom": 26, "cohesive_energy_eV_per_atom": 5.45, "band_gap_eV": 0.0, "states_at_fermi_level_per_eV_per_atom": 0.71, "unenhanced_sommerfeld_coefficient_mJ_per_K2_per_mol_of_atoms": 1.68, "density_g_per_cm3": 9.17, "volume_Å3_per_atom": 15.62, "magnetic_order": "ferromagnetic", "kind_of_order_is_decided_in_this_method": false, "net_moment_μB_per_formula_unit": 0.47, "formation_energy_with_spin_orbit_eV_per_atom": -0.96, "band_gap_with_spin_orbit_eV": 0.0, "dimensions_of_bonding": 3, "is_polar": false, "nearest_neighbours_Å": {"Sc–Rh": 2.64, "Rh–Ga": 2.68, "Rh–Sn": 2.74}, "neighbours": {"Sc": "8 Rh at 2.64 to 2.83 Å, 3 Ga at 3.12 Å and 3 Sn at 3.18 Å", "Rh1": "1 Ga at 2.68 Å, 4 Sc (3 at 2.73 and 1 at 2.83 Å), 3 Sn at 2.74 Å and 6 Rh (3 at 3.14 and 3 at 3.21 Å)", "Rh2": "4 Sc (1 at 2.64 and 3 at 2.72 Å), 3 Ga at 2.71 Å, 1 Sn at 2.77 Å and 6 Rh (3 at 3.11 and 3 at 3.14 Å)", "Ga": "8 Rh (2 at 2.68 and 6 at 2.71 Å) and 6 Sc at 3.12 Å", "Sn": "8 Rh (6 at 2.74 and 2 at 2.77 Å) and 6 Sc at 3.18 Å"}, "lowest_mixture_of_other_formulas": [{"formula": "ScRh2Ga", "space_group": "Fm-3m", "share_of_atoms": 0.5, "formation_energy_eV_per_atom": -1.038, "structure_is_from": "the Materials Project"}, {"formula": "ScRh2Sn", "space_group": "I4/mmm", "share_of_atoms": 0.5, "formation_energy_eV_per_atom": -0.942, "structure_is_from": "OQMD"}], "energy_above_that_mixture_meV_per_atom": 26}, "structure": {"cell": {"a": 4.452, "c": 21.837}, "sites": [["Sc", "6c", 0, 0, 0.2523], ["Rh", "6c", 0, 0, 0.1226], ["Rh", "6c", 0, 0, 0.3732], ["Ga", "3a", 0, 0, 0], ["Sn", "3b", 0, 0, 0.5]], "relaxed_in": "r²SCAN", "before_relaxation": {"source": "a calculated one from the Alexandria database", "space_group": "R-3m", "cell": {"a": 4.487, "c": 22.014}, "sites": [["Sc", "6c", 0, 0, 0.2522], ["Rh", "6c", 0, 0, 0.1223], ["Rh", "6c", 0, 0, 0.3733], ["Ga", "3a", 0, 0, 0], ["Sn", "3b", 0, 0, 0.5]]}}, "notes_on_the_results": {"notes": ["Its moments are too faint for the states to be ranked, so the kind of order isn't decided.", "The formation energy is relative to hcp Sc (ferromagnetic in r²SCAN, unlike the real metal; the moments lower that metal by about 40 meV per Sc atom), fcc Rh, α-Ga and grey Sn.", "DFT often gives a metal weak moments that the real one lacks, so this one's may not be real.", "Its states at the Fermi level have no value with spin–orbit coupling, since the ground state and the further runs with it and without it don't all have the same net moment, which may or may not be the coupling's doing."]}, "run_times": {"relaxation_and_ground_state": ["The learned potential PET-MAD, first guess at the structure, which DFT may not use (8 atoms): 8 s on 4 vCPUs (Intel Xeon).", "r²SCAN single point, 10 runs: from 7 s (8 atoms, 256 k-points, light settings) to 31 s (16 atoms, 128 k-points, spin-polarised, light settings) on 4 vCPUs (AMD EPYC), summing to 2.6 min.", "r²SCAN single point (8 atoms, 864 k-points, spin-polarised): 9 s on 16 vCPUs (AMD EPYC).", "r²SCAN relaxation (8 atoms, 338 k-points, spin-polarised, 5 steps): 13 s on 16 vCPUs (AMD EPYC).", "r²SCAN single point with band energies (8 atoms, 864 k-points, bands at 180 k-points, spin-polarised): 17 s on 16 vCPUs (AMD EPYC).", "r²SCAN single point with density of states (8 atoms, 196 k-points, 1,568-point k-mesh for the density of states, spin-polarised): 14 s on 16 vCPUs (AMD EPYC).", "r²SCAN+SOC single point with density of states (8 atoms, 196 k-points, 1,568-point k-mesh for the density of states): 29 s on 16 vCPUs (AMD EPYC).", "Together these used 33 vCPU-minutes."]}}